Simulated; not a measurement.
{"formula": "AgZn2GaAl", "space_group": "P2_1/m", "property": "Bader charges", "method": {"name": "r²SCAN, with Bader's analysis of the density", "program": "our DFT code", "known_error": "In our tests on over 100 crystals, our DFT code's and VASP's mean charges of an element differed by 0.01 e in the median, and by about 0.3 e at most, in perchlorates, where our DFT code's match a calculation with all the electrons."}, "notes": ["Sites are numbered by element in the order of the structure's list, and are given only where an element's atoms differ by 0.05 e or more.", "A Bader charge is not an oxidation state: in a salt it's usually smaller, and in an alloy it also counts how the atoms share the space.", "Our own script averages the atoms' charges, and gives any maximum of the density on a bond between two like atoms of a non-metal or metalloid to those atoms.", "Electrons between the atoms, as in an electride, count as an atom's unless the density has a maximum there."], "values": {"mean_charges_e": {"Ag": -0.41, "Zn": -0.06, "Ga": -0.53, "Al": 1.07}, "charges_of_unlike_sites_e": {"Zn1": -0.16, "Zn2": 0.04}, "mean_basin_volumes_Å3": {"Ag": 20.8, "Zn": 15.3, "Ga": 20.7, "Al": 12.5}}, "structure": {"cell": {"a": 5.643, "b": 4.261, "c": 7.192, "beta": 101.46}, "sites": [["Ag", "2e", 0.046, 0.25, 0.2092], ["Zn", "2e", 0.3837, 0.25, 0.5619], ["Zn", "2e", 0.8836, 0.25, 0.5446], ["Ga", "2e", 0.7211, 0.25, 0.8852], ["Al", "2e", 0.5593, 0.25, 0.2028]], "relaxed_in": "r²SCAN", "starting_structure": "a calculated one from the Alexandria database"}, "ground_state": {"method": "r²SCAN", "program": "our DFT code", "energy_above_hull_meV_per_atom": 79, "magnetic_order": "none"}, "run_times": {"this_property": ["Our DFT code, r²SCAN single point with Bader charges (10 atoms, 540 k-points): 14 s on 16 vCPUs (AMD EPYC)."]}}